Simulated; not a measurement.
{"formula": "Pd7AgP2", "space_group": "I4/mmm", "property": "relaxed structure and formation energy", "method": {"name": "r²SCAN", "program": "dft", "known_error": "On compounds other than oxides and halides in our tests, it missed measured formation enthalpies by 0.06 eV per atom and volumes by 1.6% on average. Its competing phases and elements may have used any of our builds. Put on one zero, their energies agreed within 0.13 meV per atom in nine of ten, but about one magnetic run in fifty ended in another state."}, "notes": ["A learned potential took the relaxation's first steps, and DFT finished it. No distortion of lower symmetry was looked for, except any that an order of spins or orbitals brings, so the crystal may be unstable against one.", "The hull is built from a list of measured and predicted phases of these elements, in the same method. Most of those were relaxed by a learned potential and then loosely by DFT, which in a few left the potential's cell as it was.", "In our tests the cohesive energies of 22 transition metals missed by 0.4 eV per atom on average, and a compound carries its elements' errors in proportion.", "The states at the Fermi level are averaged over about 0.1 eV.", "A label such as Pd1 counts that element's sites, in the structure's order.", "The formation energy is relative to fcc Pd (ferromagnetic in r²SCAN, unlike the real metal; the moments lower that metal by about 10 meV per Pd atom), fcc Ag and black P (measured enthalpies usually start from red P or else from white P, which lies higher).", "Our list of phases has no other structure of this formula, so none was compared."], "structure": {"cell": {"a": 3.954, "c": 19.572}, "sites": [["Pd", "2a", 0, 0, 0], ["Pd", "4d", 0, 0.5, 0.25], ["Pd", "8g", 0, 0.5, 0.1059], ["Ag", "2b", 0, 0, 0.5], ["P", "4e", 0, 0, 0.1712]], "relaxed_in": "r²SCAN", "before_relaxation": {"source": "a calculated one from the Alexandria database", "space_group": "I4/mmm", "cell": {"a": 3.988, "c": 19.699}, "sites": [["Pd", "2a", 0, 0, 0], ["Pd", "4d", 0, 0.5, 0.25], ["Pd", "8g", 0, 0.5, 0.1062], ["Ag", "2b", 0, 0, 0.5], ["P", "4e", 0, 0, 0.1716]]}}, "values": {"formation_energy_eV_per_atom": -0.382, "energy_above_hull_meV_per_atom": 53, "cohesive_energy_eV_per_atom": 4.22, "band_gap_eV": 0.0, "states_at_fermi_level_per_eV_per_atom": 0.46, "unenhanced_sommerfeld_coefficient_mJ_per_K2_per_mol_of_atoms": 1.08, "density_g_per_cm3": 9.93, "volume_Å3_per_atom": 15.3, "magnetic_order": "none", "dimensions_of_bonding": 3, "is_polar": false, "nearest_neighbours_Å": {"Pd–P": 2.35, "Pd–Ag": 2.8}, "neighbours": {"Pd1": "4 Ag at 2.80 Å and 8 Pd at 2.86 Å [cuboctahedron]", "Pd2": "4 P at 2.51 Å and 6 Pd (4 at 2.80 and 2 at 2.82 Å) [PdP₄ tetrahedron, angles 104 to 112°]", "Pd3": "2 P at 2.35 Å (114° apart), 7 Pd (4 at 2.80, 1 at 2.82 and 2 at 2.86 Å) and 2 Ag at 2.86 Å", "Ag": "12 Pd (4 at 2.80 and 8 at 2.86 Å) [cuboctahedron]", "P": "8 Pd (4 at 2.35 and 4 at 2.51 Å) [PPd₈ cube]"}, "shortest_distances_of_other_pairs_Å": {"Ag–Ag": 3.95}, "lowest_mixture_of_other_formulas": [{"formula": "Pd20Ag3P6", "space_group": "Fm-3m", "share_of_atoms": 0.916, "formation_energy_eV_per_atom": -0.448, "structure_is_by_analogy": true}, {"formula": "Pd6P", "space_group": "P2_1/c", "share_of_atoms": 0.074, "formation_energy_eV_per_atom": -0.331, "structure_is_from": "the Materials Project"}, {"formula": "PdAg", "space_group": "R-3m", "share_of_atoms": 0.011, "formation_energy_eV_per_atom": -0.076, "structure_is_from": "the Materials Project"}], "energy_above_that_mixture_meV_per_atom": 53}, "notes_on_the_results": {"notes": ["Through its 4 P, Pd2 shares edges with 6 Pd, and corners with 16 Pd (Pd–P–Pd 104 to 175°). Through its 2 P, Pd3 shares an edge with 1 Pd, and corners with 12 Pd (Pd–P–Pd 73 to 175°). That count leaves out Ag.", "No lower state came from starting with parallel spins."]}, "run_times": {"relaxation_and_ground_state": ["The learned potential PET-MAD, first guess at the structure, which DFT may not use (10 atoms): 11 s on 4 vCPUs (Intel Xeon).", "r²SCAN single point, 5 runs (10 atoms): from 6 s (243 k-points, light settings) to 12 s (675 k-points) on 4 vCPUs (AMD EPYC), summing to 43 s.", "r²SCAN relaxation (10 atoms, 256 k-points, 6 steps): 12 s on 4 vCPUs (AMD EPYC).", "r²SCAN single point with band energies (10 atoms, 288 k-points, bands at 157 k-points): 6 s on 16 vCPUs (AMD EPYC).", "Together these used 6.0 vCPU-minutes."]}}